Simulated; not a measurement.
{"series": "Capture at the (+1/0) level of v_N in wurtzite AlN, alone and with a neighbouring defect", "what_changes": "the neighbour", "about": "These values are gathered from the members' own records, and the series may have further members that aren't given here. A pair of members is compared in the methods that have both. The methods disagree on it if two put it in opposite orders, each by more than any stated margin, and it's otherwise too close to tell if one is within that margin. Signs are counted likewise. A percentage is null where the mean size is within the margin. Agreement between methods doesn't show that they're right.", "quantities": [{"quantity": "the level above the valence band, in eV", "methods_and_checks": ["DFT, in supercells of 120 to 224 sites, with the screened hybrid HSE06, r²SCAN with 1/ε∞ of exact exchange (DD-r²SCAN), the middle-range hybrid HISS and plain r²SCAN. Each has its own band edges and its own curves, along the line between the two charges' minima. A small v is a vacancy. HSE06's levels passed their lab check, missing 55 measured ones, mostly in Si, Ge and GaN, by 0.13 eV on average (10% of the gap), while HISS's and r²SCAN's failed it. HSE06's differences within a host missed by 0.14 eV, nearly their own mean size, its only three in oxides were about 0.4 eV too shallow, and no gate oxide or silicon nitride was checked."], "members": [{"member": "v_N", "note": "Its own record has further notes.", "HSE06": 4.24, "DD-r²SCAN": 4.74, "HISS": 4.83, "r²SCAN": 3.61}, {"member": "v_Al–v_N", "note": "Its own record has further notes.", "HSE06": 1.72, "HISS": 2.23, "r²SCAN": 1.24}, {"member": "v_N–H_i", "note": "+1 is never the stable charge. Its own record has further notes.", "HSE06": 2.88, "DD-r²SCAN": 3.53, "HISS": 3.48, "r²SCAN": 2.4}, {"member": "Li_Al–v_N", "HSE06": 1.94, "DD-r²SCAN": 2.4, "r²SCAN": 1.28}, {"member": "Be_Al–v_N", "HISS": 2.3, "r²SCAN": 1.24}, {"member": "B_Al–v_N", "HSE06": 4.64, "DD-r²SCAN": 5.12, "HISS": 5.22, "r²SCAN": 3.97}, {"member": "C_N–v_N", "HSE06": 1.5, "DD-r²SCAN": 2.09, "HISS": 2.02}, {"member": "O_N–v_N", "HSE06": 3.9, "DD-r²SCAN": 4.58, "HISS": 4.54, "r²SCAN": 3.44}, {"member": "Mg_Al–v_N", "HSE06": 1.47, "DD-r²SCAN": 2.04, "HISS": 1.99}, {"member": "Si_Al–v_N", "HSE06": 3.69, "DD-r²SCAN": 4.36, "HISS": 4.31, "r²SCAN": 3.22}, {"member": "Ca_Al–v_N", "HSE06": 1.73, "HISS": 2.27, "r²SCAN": 1.27}, {"member": "Sc_Al–v_N", "HSE06": 3.61, "DD-r²SCAN": 4.09, "HISS": 4.13, "r²SCAN": 3.02}, {"member": "Zn_Al–v_N", "HSE06": 1.46, "DD-r²SCAN": 2.05, "HISS": 2.02}, {"member": "Ga_Al–v_N", "HSE06": 4.07, "DD-r²SCAN": 4.56, "HISS": 4.66, "r²SCAN": 3.42}, {"member": "Ge_Al–v_N", "HSE06": 3.39, "DD-r²SCAN": 4.04, "HISS": 3.98, "r²SCAN": 2.89}, {"member": "Y_Al–v_N", "HSE06": 3.75, "DD-r²SCAN": 4.24, "HISS": 4.29, "r²SCAN": 3.15}, {"member": "Zr_Al–v_N", "HSE06": 3.29, "DD-r²SCAN": 3.75, "HISS": 3.78, "r²SCAN": 2.71}, {"member": "Hf_Al–v_N", "HSE06": 3.35, "DD-r²SCAN": 3.81, "HISS": 3.85, "r²SCAN": 2.75}]}, {"quantity": "the mean of the two charges' relaxation energies, in eV", "methods_and_checks": ["DFT, in supercells of 120 to 224 sites, with the screened hybrid HSE06, r²SCAN with 1/ε∞ of exact exchange (DD-r²SCAN), the middle-range hybrid HISS and plain r²SCAN. Each has its own band edges and its own curves, along the line between the two charges' minima. A small v is a vacancy. These missed their lab check: 20 in HSE06, mostly in GaN, were too large by 0.17 eV on average (53% of their mean), as an offset and not a factor, though changes within a host were good to 28%."], "members": [{"member": "v_N", "note": "Its own record has further notes.", "HSE06": 0.93, "DD-r²SCAN": 0.99, "HISS": 1.02, "r²SCAN": 0.93}, {"member": "v_Al–v_N", "note": "Its own record has further notes.", "r²SCAN": 0.58}, {"member": "v_N–H_i", "note": "+1 is never the stable charge. Its own record has further notes.", "HSE06": 1.61, "DD-r²SCAN": 1.67}, {"member": "Li_Al–v_N", "HSE06": 1.29, "DD-r²SCAN": 1.35, "HISS": 1.39, "r²SCAN": 1.22}, {"member": "Be_Al–v_N", "HSE06": 1.15, "DD-r²SCAN": 1.19, "HISS": 1.25, "r²SCAN": 1.09}, {"member": "B_Al–v_N", "HSE06": 0.86, "DD-r²SCAN": 0.98, "HISS": 0.98}, {"member": "C_N–v_N", "HISS": 1.0, "r²SCAN": 0.83}, {"member": "O_N–v_N", "DD-r²SCAN": 0.89, "r²SCAN": 0.83}, {"member": "Mg_Al–v_N", "HSE06": 1.13, "DD-r²SCAN": 1.19, "HISS": 1.25, "r²SCAN": 1.06}, {"member": "Si_Al–v_N", "DD-r²SCAN": 0.82, "HISS": 0.83}, {"member": "Ca_Al–v_N", "HSE06": 1.24, "DD-r²SCAN": 1.3, "HISS": 1.34, "r²SCAN": 1.19}, {"member": "Sc_Al–v_N", "r²SCAN": 0.73}, {"member": "Zn_Al–v_N", "HSE06": 1.11, "DD-r²SCAN": 1.16, "HISS": 1.21, "r²SCAN": 1.04}, {"member": "Ga_Al–v_N", "HSE06": 0.86, "HISS": 0.93}, {"member": "Ge_Al–v_N", "DD-r²SCAN": 0.85, "r²SCAN": 0.79}, {"member": "Y_Al–v_N", "DD-r²SCAN": 0.81, "HISS": 0.83, "r²SCAN": 0.76}, {"member": "Zr_Al–v_N", "DD-r²SCAN": 0.74, "HISS": 0.76, "r²SCAN": 0.69}, {"member": "Hf_Al–v_N", "HSE06": 0.73, "HISS": 0.79, "r²SCAN": 0.72}]}, {"quantity": "the classical barrier to capturing an electron, in eV, where the level is in the gap and the curves give one under 2.5", "methods_and_checks": ["DFT, in supercells of 120 to 224 sites, with the screened hybrid HSE06, r²SCAN with 1/ε∞ of exact exchange (DD-r²SCAN), the middle-range hybrid HISS and plain r²SCAN. Each has its own band edges and its own curves, along the line between the two charges' minima. A small v is a vacancy. These missed their lab check: half of 16 in HSE06 were 0.12 to 2.3 eV where the measured activation energy is under 0.09, so a high one doesn't show that the real capture is slow."], "members": [{"member": "v_N", "note": "Its own record has further notes. HSE06's, DD-r²SCAN's, HISS's and r²SCAN's rest on an extended curve.", "HSE06": 0.05, "r²SCAN": 0.05}, {"member": "v_Al–v_N", "note": "Its own record has further notes. HSE06's is over 2.5."}, {"member": "v_N–H_i", "note": "+1 is never the stable charge. Its own record has further notes."}, {"member": "Li_Al–v_N"}, {"member": "Be_Al–v_N"}, {"member": "B_Al–v_N", "HSE06": 0.03, "r²SCAN": 0.02}, {"member": "C_N–v_N"}, {"member": "O_N–v_N", "note": "HSE06's rests on an extended curve."}, {"member": "Mg_Al–v_N"}, {"member": "Si_Al–v_N"}, {"member": "Ca_Al–v_N", "note": "HSE06's is over 2.5."}, {"member": "Sc_Al–v_N", "note": "HSE06's, DD-r²SCAN's, HISS's and r²SCAN's rest on an extended curve."}, {"member": "Zn_Al–v_N"}, {"member": "Ga_Al–v_N", "note": "HSE06's, DD-r²SCAN's, HISS's and r²SCAN's rest on an extended curve."}, {"member": "Ge_Al–v_N"}, {"member": "Y_Al–v_N", "note": "HSE06's, DD-r²SCAN's, HISS's and r²SCAN's rest on an extended curve."}, {"member": "Zr_Al–v_N"}, {"member": "Hf_Al–v_N"}]}, {"quantity": "the classical barrier to capturing a hole, in eV, where the level is in the gap and the curves give one under 2.5", "methods_and_checks": ["DFT, in supercells of 120 to 224 sites, with the screened hybrid HSE06, r²SCAN with 1/ε∞ of exact exchange (DD-r²SCAN), the middle-range hybrid HISS and plain r²SCAN. Each has its own band edges and its own curves, along the line between the two charges' minima. A small v is a vacancy. These missed their lab check: half of 16 in HSE06 were 0.12 to 2.3 eV where the measured activation energy is under 0.09, so a high one doesn't show that the real capture is slow."], "members": [{"member": "v_N", "note": "Its own record has further notes. HSE06's is over 2.5."}, {"member": "v_Al–v_N", "note": "Its own record has further notes. HSE06's, DD-r²SCAN's, HISS's and r²SCAN's rest on an extended curve."}, {"member": "v_N–H_i", "note": "+1 is never the stable charge. Its own record has further notes. HSE06's is 0.5 to 0.9, by where the extension begins. In HSE06 the range of the hole's barrier includes an extension from a point at which two orbitals seem to mix, which tends to be too high."}, {"member": "Li_Al–v_N", "r²SCAN": 0.01}, {"member": "Be_Al–v_N", "note": "r²SCAN's rests on an extended curve.", "r²SCAN": 0.01}, {"member": "B_Al–v_N", "note": "HSE06's is over 2.5."}, {"member": "C_N–v_N", "note": "DD-r²SCAN's and HISS's rest on an extended curve.", "r²SCAN": 0.04}, {"member": "O_N–v_N", "note": "HSE06's is over 2.5."}, {"member": "Mg_Al–v_N", "HSE06": 0.06, "r²SCAN": 0.0}, {"member": "Si_Al–v_N", "note": "HSE06's is over 2.5."}, {"member": "Ca_Al–v_N", "note": "DD-r²SCAN's and r²SCAN's rest on an extended curve.", "r²SCAN": 0.01}, {"member": "Sc_Al–v_N", "note": "HSE06's is over 2.5."}, {"member": "Zn_Al–v_N", "note": "DD-r²SCAN's rests on an extended curve.", "HSE06": 0.06, "r²SCAN": 0.0}, {"member": "Ga_Al–v_N", "note": "HSE06's is over 2.5."}, {"member": "Ge_Al–v_N", "note": "HSE06's is over 2.5."}, {"member": "Y_Al–v_N", "note": "HSE06's is over 2.5."}, {"member": "Zr_Al–v_N", "note": "HSE06's and r²SCAN's rest on an extended curve."}, {"member": "Hf_Al–v_N", "note": "HSE06's and r²SCAN's rest on an extended curve."}]}]}